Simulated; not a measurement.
{"formula": "MnAl2Se2S2", "space_group": "C2", "property": "orbital make-up of the electronic states", "method": {"name": "r²SCAN, with Löwdin's projections of the states", "program": "our DFT code", "known_error": "In our tests on 61 crystals, our DFT code and VASP agreed within 0.05 eV on a centre and 1 point on a share nine times in ten, but another choice of orbitals often changes a share by 10 to 60% of itself, and typically moves a centre by 0.1 eV, or by 0.3 for an early metal's d and 0.7 for a metal's p."}, "notes": ["Our DFT code projects the states on free atoms' orbitals, made orthogonal by Löwdin's method, and our own script averages over energy, so counts and shares are approximate.", "A shell's centre is the mean energy of the middle 80% of its filled states, over all its element's atoms, and its marks are the means around their 10% and 90% points. Its count includes its share of the bonds, so a formally empty shell has one too.", "Energies are from the valence-band top, and states are counted down to −12 eV, or −17 for Al 3p, Se 4p and S 3p. A shell may have gaps between its marks, so its centre is a mean and needn't be a level. Weight in a distant band can pull a mark far out, and the centre too.", "The shares of the highest filled and the lowest empty state are means over any states that are degenerate with them. Those within 0.3 eV can differ, since a flatter band nearby can outweigh that state.", "The rest of the states lies in shells that aren't named, such as most elements' outer s, or in no orbital, as between the atoms. Most metals' empty p shells aren't projected on, so their neighbours' counts and shares take in part of that weight.", "These states are calculated without spin–orbit coupling, which would split Se 4p.", "The remaining notes are on the crystal's structure and ground state.", "r²SCAN can choose the wrong magnetic order, or give one to a crystal that really has none."], "caution": "The crystal's structure or ground state is in some doubt; see the notes after the results.", "values": {"filled_shells": {"Mn 3d": {"electrons_per_atom": 5.3, "centre_eV": -2.39, "lower_mark_eV": -3.6, "upper_mark_eV": -0.6}, "Al 3p": {"electrons_per_atom": 1.6, "centre_eV": null, "lower_mark_eV": null, "upper_mark_eV": -1.7}, "Se 4p": {"electrons_per_atom": 4.7, "centre_eV": -2.12, "lower_mark_eV": -4.5, "upper_mark_eV": -0.4}, "S 3p": {"electrons_per_atom": 4.8, "centre_eV": -2.64, "lower_mark_eV": -5.0, "upper_mark_eV": -0.7}}, "shares_within_0.3_eV_of_the_valence_band_top_percent": {"Se 4p": 47, "S 3p": 28, "Mn 3d": 19, "Al 3p": 2, "the rest": 4}, "shares_within_0.3_eV_of_the_conduction_band_bottom_percent": {"Mn 3d": 70, "Al 3p": 10, "Se 4p": 3, "S 3p": 2, "the rest": 15}, "shares_of_the_highest_filled_state_percent": {"Se 4p": 62, "S 3p": 17, "Mn 3d": 16, "Al 3p": 2, "the rest": 4}, "shares_of_the_lowest_empty_state_percent": {"Mn 3d": 51, "Al 3p": 27, "S 3p": 3, "Se 4p": 3, "the rest": 16}}, "structure": {"cell": {"a": 7.838, "b": 10.487, "c": 5.538, "beta": 133.85}, "sites": [["Mn", "2a", 0, 0, 0], ["Al", "2a", 0, 0.5057, 0], ["Al", "2b", 0, 0.2635, 0.5], ["Se", "4c", 0.2343, 0.6416, 0.4818], ["S", "4c", 0.2249, 0.3796, 0.9786]], "relaxed_in": "r²SCAN", "starting_structure": "a calculated one from the Open Quantum Materials Database"}, "ground_state": {"method": "r²SCAN", "program": "our DFT code", "energy_above_hull_meV_per_atom": 5, "magnetic_order": "antiferromagnetic"}, "notes_on_the_results": {"notes": ["Part of Al 3p lies far down, among the s bands, which pull its lower mark down to −12.6 eV, and can pull its centre too, which comes out at −6.03 eV, so neither is given as a value.", "The remaining notes are on the crystal's structure and ground state.", "Without a U, the gap in r²SCAN of a compound with moments on an open d shell can be several times too narrow."]}, "run_times": {"this_property": ["Our DFT code, r²SCAN single point with density of states (14 atoms, 75 k-points, 720-point k-mesh for the density of states, spin-polarised): 3.3 min on 16 vCPUs (AMD EPYC)."]}}